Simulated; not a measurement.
{"formula": "KCuBr3", "space_group": "P2_1/c", "property": "magnetic ground state among collinear orders", "method": {"name": "r²SCAN+U+rVV10 (U = 3 eV on Cu)", "program": "dft", "known_error": "It can choose the wrong order, or give one to a crystal that really has none, and on three antiferromagnets of divalent Cu in our tests, r²SCAN with a U made the strongest coupling 1.3 to 1.9 times the measured one. Its competing phases and elements may have used any of our builds. Put on one zero, their energies agreed within 0.13 meV per atom in nine of ten, but about one magnetic run in fifty ended in another state."}, "notes": ["The moments are spins alone, and a site's is that within a sphere whose radius is about 0.4 of its atom's shortest bond.", "A label such as Br1 counts that element's sites, in the structure's order.", "In our tests on five chlorides and bromides, the gap in r²SCAN with a U was up to 1.5 eV too narrow."], "caution": "Some of these results are doubtful; see the notes after them.", "values": {"magnetic_order": "antiferromagnetic", "kind_of_order_is_decided_in_this_method": true, "net_moment_μB_per_formula_unit": 0.0, "site_moments_μB": {"Cu": [0.48, -0.48], "Br1": [0.08, -0.08], "Br2": [0.07, -0.07]}, "list_of_orders": [{"order": "the ground state's order (spins opposed in all of the Cu–Cu pairs at 3.62 Å, all at 4.12 Å, none at 4.16 Å, all at 6.52 Å and all at 7.37 Å)", "energy_meV_per_magnetic_atom": -7.7}, {"order": "spins opposed in all of the Cu–Cu pairs at 3.62 Å, none at 4.12 Å, all at 4.16 Å, none at 6.52 Å and none at 7.37 Å", "energy_meV_per_magnetic_atom": -7.6}, {"order": "spins opposed in all of the Cu–Cu pairs at 3.62 Å, all at 4.12 Å, none at 4.16 Å, all at 6.52 Å and none at 7.37 Å", "energy_meV_per_magnetic_atom": -5.2}, {"order": "spins opposed in all of the Cu–Cu pairs at 3.62 Å, all at 4.12 Å, none at 4.16 Å, none at 6.52 Å and half at 7.37 Å", "energy_meV_per_magnetic_atom": -5.0}, {"order": "parallel spins", "energy_meV_per_magnetic_atom": 0}]}, "structure": {"cell": {"a": 4.159, "b": 14.415, "c": 9.139, "beta": 96.36}, "sites": [["K", "4e", 0.2731, 0.1701, 0.0602], ["Cu", "4e", 0.2662, 0.5495, 0.8398], ["Br", "4e", 0.2304, 0.7027, 0.7319], ["Br", "4e", 0.1942, 0.5073, 0.3254], ["Br", "4e", 0.3124, 0.1009, 0.4656]], "relaxed_in": "r²SCAN+U+rVV10 (U = 3 eV on Cu)", "starting_structure": "a guess, made by putting other elements into another crystal's structure, and relaxing or resizing it with learned potentials"}, "ground_state": {"method": "r²SCAN+U+rVV10", "program": "dft", "energy_above_hull_meV_per_atom": 0}, "notes_on_the_results": {"notes": ["By their coarse meshes of k-points, the list's energies can be several meV off.", "Spins are opposed in all of the Cu–Cu pairs at 3.62 Å and in all at 4.12 Å. The spins form alternating (110) layers, 1.6 to 2.4 Å apart.", "This is the lowest state found from 19 collinear starts. The list's distances and energies, per Cu, are from rougher runs with fewer k-points, on the structure relaxed from parallel spins. With the full k-points, and relaxed only where that promised a gain, this state lies 7.7 meV per Cu below parallel spins. Relaxing this order promised next to no gain, so its structure is the one to which the parallel start relaxed. The list leaves out further states, from −4.6 up.", "The electrons with a U may settle in several states, and this is the lowest that a search found in this cell."]}}